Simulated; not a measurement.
{"formula": "K3ZrSe3", "space_group": "C2/m", "property": "spin–orbit splittings at the band edges", "method": {"name": "r²SCAN with spin–orbit coupling", "program": "dft", "known_error": "In our tests on 11 semiconductors with no atom heavier than tellurium, r²SCAN's split-off energies were typically 5% under the measured ones (in Carrier and Wei, arXiv:cond-mat/0403409), while its gaps are usually too narrow, and its spin splittings have had only one test against measurement (Sakano et al., arXiv:1205.3005)."}, "notes": ["The bands, and so the gap, were made self-consistent with spin–orbit coupling, with no atom moved.", "The crystal has an inversion, which with time reversal keeps every level twofold, so no band's spins are split.", "Coordinates of k are in the reciprocal axes of the conventional cell."], "caution": "The crystal's structure or ground state is in some doubt; see the notes after the results.", "values": {"r²SCAN_gap_without_the_coupling_eV": 0.69, "r²SCAN_gap_with_the_coupling_eV": 0.68, "valence_top_at": "zone-boundary point k = (0.5, 0.5, 0)", "conduction_bottom_at": "Γ", "valence_spin_splitting_meV": 0, "valence_spin_splitting_coefficient_α_eV_Å": 0, "conduction_spin_splitting_meV": 0, "conduction_spin_splitting_coefficient_α_eV_Å": 0}, "structure": {"cell": {"a": 8.866, "b": 13.456, "c": 8.078, "beta": 103.05}, "sites": [["K", "4g", 0, 0.1699, 0], ["K", "4h", 0, 0.2684, 0.5], ["K", "4i", 0.3939, 0, 0.1337], ["Zr", "4i", 0.1607, 0, 0.6387], ["Se", "4i", 0.1178, 0, 0.3061], ["Se", "8j", 0.2023, 0.3449, 0.2215]], "relaxed_in": "r²SCAN+rVV10", "starting_structure": "a guess, made by putting other elements into a known structure and scaling its cell"}, "ground_state": {"method": "r²SCAN+rVV10", "program": "dft", "energy_above_hull_meV_per_atom": 48, "magnetic_order": "none"}, "notes_on_the_results": {"notes": ["Without the coupling, neither edge is a threefold level that lies clear of the other bands, so no split-off energy is given.", "The remaining notes are on the crystal's structure and ground state.", "At its size, the gap in r²SCAN+rVV10 is typically 20 to 40% too narrow, by our tests, and can be under half the real one."]}, "run_times": {"this_property": ["r²SCAN single point, 2 runs (14 atoms): 7 s (3×3×3 k-mesh) and 16 s (84 k-points) on 4 vCPUs (AMD EPYC).", "r²SCAN single point with band energies, 3 runs (14 atoms, 60 k-points): from 5 s (bands at 15 k-points) to 12 s (bands at 101 k-points) on 16 vCPUs (AMD EPYC), summing to 25 s.", "r²SCAN+SOC single point with band energies (14 atoms, 36 k-points, with a search for the band edges over many further k-points): 12 s on 16 vCPUs (AMD EPYC).", "Together these used 11 vCPU-minutes."]}}